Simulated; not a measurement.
{"formula": "LaSnS3", "space_group": "Pnma", "property": "relaxed structure and formation energy", "method": {"name": "r²SCAN", "program": "dft", "known_error": "On compounds other than oxides and halides in our tests, it missed measured formation enthalpies by 0.06 eV per atom and volumes by 1.6% on average. Its competing phases and elements may have used any of our builds. Put on one zero, their energies agreed within 0.13 meV per atom in nine of ten, but about one magnetic run in fifty ended in another state."}, "notes": ["A learned potential took the relaxation's first steps, and DFT finished it. No distortion of lower symmetry was looked for, except any that an order of spins or orbitals brings, so the crystal may be unstable against one.", "The values with spin–orbit coupling rest on a further run, with no atom moved. All the others leave it out.", "The hull is built from a list of measured and predicted phases of these elements, in the same method. Most of those were relaxed by a learned potential and then loosely by DFT, which in a few left the potential's cell as it was.", "The states at the Fermi level are averaged over about 0.1 eV.", "A label such as S1 counts that element's sites, in the structure's order.", "The formation energy is relative to double hcp La, grey Sn and orthorhombic S₈.", "Our list of phases has no other structure of this formula, so none was compared."], "values": {"formation_energy_eV_per_atom": -1.433, "energy_above_hull_meV_per_atom": 92, "cohesive_energy_eV_per_atom": 4.64, "band_gap_eV": 0.0, "states_at_fermi_level_per_eV_per_atom": 0.3, "unenhanced_sommerfeld_coefficient_mJ_per_K2_per_mol_of_atoms": 0.72, "density_g_per_cm3": 5.16, "volume_Å3_per_atom": 22.77, "magnetic_order": "none", "formation_energy_with_spin_orbit_eV_per_atom": -1.429, "band_gap_with_spin_orbit_eV": 0.0, "states_at_fermi_level_with_spin_orbit_per_eV_per_atom": 0.3, "dimensions_of_bonding": 3, "is_polar": false, "nearest_neighbours_Å": {"Sn–S": 2.53, "La–S": 3.04}, "neighbours": {"La": "9 S at 3.04 to 3.16 Å", "Sn": "6 S at 2.53 to 2.77 Å [SnS₆ octahedron, angles 80 to 102°]", "S1": "1 Sn at 2.53 Å and 4 La (2 at 3.09 and 2 at 3.16 Å)", "S2": "2 Sn at 2.77 Å and 3 La (2 at 3.04 and 1 at 3.13 Å)", "S3": "3 Sn (2 at 2.68 and 1 at 2.76 Å) and 2 La at 3.04 and 3.05 Å"}, "shortest_distances_of_other_pairs_Å": {"Sn–Sn": 3.67, "La–Sn": 3.72}, "lowest_mixture_of_other_formulas": [{"formula": "La2SnS5", "space_group": "Pbam", "share_of_atoms": 0.8, "formation_energy_eV_per_atom": -1.784, "structure_is_from": "the Materials Project"}, {"formula": "SnS", "space_group": "Pnma", "share_of_atoms": 0.2, "formation_energy_eV_per_atom": -0.488, "structure_is_from": "the Materials Project"}], "energy_above_that_mixture_meV_per_atom": 92}, "structure": {"cell": {"a": 7.903, "b": 4.172, "c": 13.809}, "sites": [["La", "4c", 0.0955, 0.25, 0.1672], ["Sn", "4c", 0.3428, 0.25, 0.938], ["S", "4c", 0.1786, 0.25, 0.781], ["S", "4c", 0.3495, 0.25, 0.51], ["S", "4c", 0.473, 0.25, 0.1236]], "relaxed_in": "r²SCAN", "before_relaxation": {"source": "a calculated one from the Alexandria database", "space_group": "Pnma", "cell": {"a": 7.915, "b": 4.176, "c": 13.86}, "sites": [["La", "4c", 0.0955, 0.25, 0.1677], ["Sn", "4c", 0.3419, 0.25, 0.9379], ["S", "4c", 0.177, 0.25, 0.7797], ["S", "4c", 0.3532, 0.25, 0.5105], ["S", "4c", 0.4709, 0.25, 0.125]]}}, "notes_on_the_results": {"notes": ["Through its 9 S, La shares faces with 4 La and 1 Sn, edges with 2 La and 4 Sn, and corners with 4 La and 5 Sn. Through its 6 S, Sn shares a face with 1 La, edges with 4 La and 4 Sn, and corners with 5 La.", "No lower state came from starting with parallel or opposed spins."]}, "run_times": {"relaxation_and_ground_state": ["The learned potential PET-MAD, first guess at the structure, which DFT may not use (20 atoms): 12 s on 4 vCPUs (AMD EPYC).", "r²SCAN single point, 3 runs (20 atoms): from 17 s (72 k-points, light settings) to 43 s (80 k-points, light settings) on 4 vCPUs (Intel Xeon), summing to 94 s.", "r²SCAN single point, 9 runs: from 10 s (20 atoms, 72 k-points, spin-polarised, light settings) to 31 s (40 atoms, 36 k-points, spin-polarised, light settings) on 16 vCPUs, summing to 2.9 min.", "r²SCAN relaxation (20 atoms, 84 k-points, 5 steps): 8 s on 16 vCPUs (AMD EPYC).", "r²SCAN single point with band energies (20 atoms, 112 k-points, bands at 108 k-points): 34 s on 16 vCPUs (Intel Xeon).", "r²SCAN single point with density of states (20 atoms, 48 k-points, 384-point k-mesh for the density of states): 23 s on 16 vCPUs (Intel Xeon).", "r²SCAN+SOC single point with density of states (20 atoms, 48 k-points, 384-point k-mesh for the density of states): 65 s on 16 vCPUs (AMD EPYC).", "Together these used 88 vCPU-minutes."]}}